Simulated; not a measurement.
{"formula": "Sm2SCl4", "space_group": "C2/c", "property": "surface energy and band edges", "of": {"face": "(1 1 0)", "termination": "Cl, with SmCl2 at 1.04 Å beneath it as cut"}, "method": {"name": "r²SCAN on a slab, with HSE06 for the band edges that are marked so", "program": "our DFT code", "known_error": "In our tests on ten faces, ionisation energies were on average 0.4 eV off in HSE06 and 0.8 in r²SCAN, and up to 1.1 and 1.7 too low (MgO), and seven faces' affinities 0.3 and 0.4 eV off on average, and up to 0.9 and 1.2; the surface energy is untested."}, "notes": ["The band edges are the crystal's own, and leave out the face's states in the gap.", "The cut parts a slightly buckled plane of atoms, and a face that ends in the whole plane can have very different values.", "The cut breaks 10.4 Sm–Cl (2.77 to 2.96 Å) bonds per nm², for the two new faces together.", "The band edges leave out the 4f levels of Sm, which may really lie in the gap and set the ionisation energy or the affinity.", "The slab is bare and stoichiometric. A learned potential (PET-OMat) chose its cut and starting positions, from which r²SCAN relaxed it, with its middle held. A reconstruction may have been missed.", "The remaining notes are on the crystal's structure and ground state.", "Sm is calculated as trivalent, with its 4f electrons held in the core, so their moment and levels are left out. Its PAW file is pslibrary's, regenerated with an added f projector that was set by agreement with VASP.", "Sm's empty 4f level may really lie below the conduction band, and narrow the gap.", "The gap in r²SCAN is usually too narrow, unless a real 4f level lies inside it."], "values": {"surface_energy_J_per_m2": 0.43, "ionisation_energy_eV": 6.66, "electron_affinity_eV": 2.74, "ionisation_energy_hse06_eV": 7.09, "electron_affinity_hse06_eV": 2.5, "gap_at_face_eV": 3.8, "empty_surface_states_below_conduction_bottom_eV": 0.12, "tensile_surface_stress_averaged_over_directions_N_per_m": 0.4, "outer_atoms_move_out_from_slab_middle_A": {"Cl": -0.15}}, "structure": {"cell": {"a": 15.259, "b": 6.429, "c": 7.032, "beta": 98.06}, "sites": [["Sm", "8f", 0.1073, 0.2072, 0.0778], ["S", "4e", 0, 0.9347, 0.25], ["Cl", "8f", 0.0885, 0.3952, 0.4245], ["Cl", "8f", 0.2202, 0.0804, 0.8198]], "relaxed_in": "r²SCAN", "starting_structure": "a measured one from the Crystallography Open Database", "slab": {"atoms": 42, "thickness_A": 17.7, "surface_cell": {"a": 7.03, "b": 8.28, "gamma": 97.4}}}, "ground_state": {"method": "r²SCAN", "program": "our DFT code", "energy_above_hull_meV_per_atom": 2, "magnetic_order_without_4f_moments": "none"}, "run_times": {"this_property": ["The learned potential PET-OMat, first guess at the structure, which DFT may not use (14 atoms): 10 s on 4 vCPUs (AMD EPYC).", "The learned potential PET-OMat, screening and relaxations of candidate slabs, 3 runs (at most 128 atoms): from 43 s (1 face) to 5.9 min (16 faces) on 16 vCPUs, summing to 8.1 min.", "Our DFT code, r²SCAN relaxation in a fixed cell, 8 runs (cell with vacuum): from 24 s (28 atoms, 9 k-points, 6 steps) to 69 s (84 atoms, 4 k-points, 6 steps) on 16 vCPUs (Intel Xeon), summing to 5.5 min.", "Our DFT code, r²SCAN single point, 6 runs: from 18 s (14 atoms, 48 k-points) to 52 s (28 atoms, 12 k-points, cell with vacuum) on 4 vCPUs (Intel Xeon), summing to 3.1 min.", "Our DFT code, r²SCAN single point, 9 runs (cell with vacuum): from 12 s (56 atoms, 4 k-points) to 2.5 min (84 atoms, 6 k-points) on 16 vCPUs, summing to 5.0 min.", "Our DFT code, r²SCAN single point with band energies, 4 runs (cell with vacuum): from 32 s (42 atoms, 9 k-points, bands at 20 k-points) to 2.2 min (84 atoms, 6 k-points, bands at 14 k-points) on 16 vCPUs (Intel Xeon), summing to 5.3 min.", "Our DFT code, r²SCAN single point with band energies, 2 runs (14 atoms, bands at 1 k-point): 15 s (18 k-points) and 19 s (30 k-points) on 4 vCPUs (Intel Xeon).", "Our DFT code, HSE06 single point with band energies (14 atoms, 18 k-points, bands at 6 k-points): 2.9 min on 16 vCPUs (Intel Xeon).", "Our DFT code, HSE06 single point, 2 runs (28 atoms, 4 k-points, cell with vacuum): 5.8 to 7.7 min each on 16 vCPUs (Intel Xeon).", "Our DFT code, HSE06 single point, 2 runs (56 atoms, 4 k-points, cell with vacuum): 34 to 44 min each on 32 vCPUs (Intel Xeon).", "Together these used 53 vCPU-hours.", "These runs were for 4 cuts of its faces together."]}}